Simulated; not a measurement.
{"formula": "RbTl3U2Se6", "space_group": "C2/m", "property": "Bader charges", "method": {"name": "r²SCAN+rVV10, with Bader's analysis of the density", "program": "our DFT code", "known_error": "In our tests on over 100 crystals, our DFT code's and VASP's mean charges of an element differed by 0.01 e in the median, and by about 0.3 e at most, in perchlorates, where our DFT code's match a calculation with all the electrons."}, "notes": ["Sites are numbered by element in the order of the structure's list, and are given only where an element's atoms differ by 0.05 e or more.", "A Bader charge is not an oxidation state: in a salt it's usually smaller, and in an alloy it also counts how the atoms share the space.", "Our own script averages the atoms' charges, and gives any maximum of the density on a bond between two like atoms of a non-metal or metalloid to those atoms.", "The values leave out spin–orbit coupling.", "The remaining notes are on the crystal's structure and ground state.", "A partly filled 5f shell has several states in r²SCAN, and a calculation can end in one that is up to 0.1 eV per atom above the lowest, with another gap and another ranking of the magnetic orders.", "The ground state's moments on uranium are the spins alone, without the orbital moments that spin–orbit coupling brings. The real moments on uranium, and their order, may be quite different, or they may vanish.", "r²SCAN puts the filled 5f levels of uranium too high and the empty ones too low, so the real gap may be much wider than r²SCAN's.", "The ground state's band edges weren't searched for again with spin–orbit coupling, so its gap with that may be too wide. The ground state's two gaps alone don't show whether spin–orbit coupling has inverted the bands.", "With spin–orbit coupling a gap in r²SCAN+rVV10 is usually too narrow, unless the bands are inverted, so it needn't be nearer the real one than the gap without.", "r²SCAN+rVV10 can choose the wrong magnetic order, or give one to a crystal that really has none."], "structure": {"cell": {"a": 19.649, "b": 4.311, "c": 9.114, "beta": 102.77}, "sites": [["Rb", "2a", 0, 0, 0], ["Tl", "2c", 0, 0, 0.5], ["Tl", "4i", 0.3432, 0, 0.168], ["U", "4i", 0.3258, 0, 0.666], ["Se", "4i", 0.1765, 0, 0.5587], ["Se", "4i", 0.1833, 0, 0.1298], ["Se", "4i", 0.4642, 0, 0.7225]], "relaxed_in": "r²SCAN+rVV10", "starting_structure": "a calculated one from the Alexandria database"}, "values": {"mean_charges_e": {"Rb": 0.78, "Tl": 0.56, "U": 1.95, "Se": -1.06}, "charges_of_unlike_sites_e": {"Se1": -1.08, "Se2": -1.08, "Se3": -1.0}, "mean_basin_volumes_Å3": {"Rb": 27.1, "Tl": 32.9, "U": 21.5, "Se": 34.6}}, "ground_state": {"method": "r²SCAN+rVV10", "program": "our DFT code", "energy_above_hull_meV_per_atom": 40, "magnetic_order": "antiferromagnetic"}, "run_times": {"this_property": ["Our DFT code, r²SCAN+rVV10 single point with Bader charges (24 atoms, 72 k-points, spin-polarised): 12 min on 16 vCPUs (Intel Xeon)."]}}